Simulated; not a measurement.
{"formula": "Ga2SbP", "space_group": "P-4m2", "property": "Seebeck coefficient against doping and temperature", "of": {"carriers": "holes"}, "method": {"name": "Boltzmann equation at a constant relaxation time, on r²SCAN's bands with spin–orbit coupling and without rVV10", "program": "The DFT code and BoltzTraP2 26.3.1", "known_error": "In our tests on 18 doped crystals with gaps under 1 eV in r²SCAN, it missed 76 measured coefficients by 24 μV/K in the median, and nine in ten by under 100."}, "notes": ["BoltzTraP2 interpolated the bands from 228 k-points that symmetry leaves distinct, and misses further points near the edges by about 1 meV.", "The undoped values hang on the gap, and the coefficient above all on the assumption that electrons and holes have the same relaxation time. At 300 K they hold only for a perfect crystal, since a real one's defects can outnumber so few carriers.", "Each mass is that of one parabolic band with as many holes and the same conductivity or Seebeck coefficient. Those are of the holes alone, and count the undoped crystal's own among them.", "The values without an axis are for grains of all orientations side by side.", "While one sign of carrier conducts, the coefficient depends on how the relaxation time changes with energy, and not on its length. The second set of values has scattering in proportion to the density of states, which in doped crystals missed measurements by more, nearly always falling short, and sometimes had the wrong sign.", "Doping only moves the Fermi level in the static crystal's bands, which is crude at 10²¹ per cm³. Phonon drag and polarons are left out, and whether the crystal can be so doped or so heated isn't calculated.", "The remaining notes are on the crystal's structure and ground state.", "With spin–orbit coupling a gap in r²SCAN+rVV10 is usually too narrow, so it needn't be nearer the real one than the gap without."], "caution": "Some of these results are doubtful; see the notes after them.", "values": {"net_doping_per_cm3": [1e+18, 1e+19, 1e+20, 1e+21], "seebeck_coefficient_microvolt_per_K": {"300 K": [291, 149, 82, null], "600 K": [361, 279, 149, null], "900 K": [-18, 304, 205, 95]}, "seebeck_coefficient_with_scattering_by_density_of_states_microvolt_per_K": {"300 K": [189, 46, 29, null], "600 K": [195, 139, 56, null], "900 K": [-95, 137, 89, 24]}, "seebeck_coefficient_by_axis_microvolt_per_K": {"a": {"300 K": [283, 142, 81, null], "600 K": [361, 273, 148, null], "900 K": [-13, 303, 205, 98]}, "c": {"300 K": [328, 175, 83, null], "600 K": [360, 296, 151, null], "900 K": [-32, 306, 206, 88]}}, "conductivity_over_relaxation_time_1e18_per_ohm_m_s": {"300 K": [0.12, 0.97, 7.2, null], "600 K": [0.1, 0.83, 7.1, null], "900 K": [0.42, 0.82, 6.8, 58]}, "conductivity_over_relaxation_time_by_axis_1e18_per_ohm_m_s": {"a": {"300 K": [0.15, 1.1, 7.9, null], "600 K": [0.12, 0.94, 7.8, null], "900 K": [0.46, 0.92, 7.6, 64]}, "c": {"300 K": [0.068, 0.64, 5.8, null], "600 K": [0.071, 0.6, 5.6, null], "900 K": [0.33, 0.63, 5.4, 45]}}, "undoped_seebeck_coefficient_microvolt_per_K": {"300 K": -227, "600 K": -149, "900 K": -106}, "undoped_seebeck_coefficient_with_scattering_by_density_of_states_microvolt_per_K": {"300 K": -397, "600 K": -193, "900 K": -136}, "undoped_seebeck_coefficient_by_axis_microvolt_per_K": {"a": {"300 K": -164, "600 K": -131, "900 K": -102}, "c": {"300 K": -410, "600 K": -199, "900 K": -118}}, "undoped_conductivity_over_relaxation_time_1e18_per_ohm_m_s": {"300 K": 0.00047, "600 K": 0.059, "900 K": 0.43}, "undoped_conductivity_over_relaxation_time_by_axis_1e18_per_ohm_m_s": {"a": {"300 K": 0.00052, "600 K": 0.064, "900 K": 0.47}, "c": {"300 K": 0.00036, "600 K": 0.048, "900 K": 0.35}}, "undoped_carriers_of_each_sign_per_cm3": {"300 K": 1300000000000000.0, "600 K": 2.3e+17, "900 K": 2.1e+18}, "fermi_level_below_the_valence_band_top_eV": {"300 K": [-0.01, 0.06, 0.2, null], "600 K": [-0.12, 0.01, 0.18, null], "900 K": [-0.18, -0.07, 0.14, 0.49]}, "conductivity_mass_in_electron_masses": {"300 K": [0.23, 0.29, 0.39, null], "600 K": [0.32, 0.34, 0.4, null], "900 K": [0.38, 0.38, 0.41, 0.49]}, "seebeck_mass_in_electron_masses": {"300 K": [0.2, 0.28, 0.61, null], "600 K": [0.39, 0.43, 0.65, null], "900 K": [0.57, 0.59, 0.72, 1.1]}, "highest_power_factor_over_relaxation_time_1e10_W_per_m_K2_s": {"300 K": 5.4, "600 K": 22, "900 K": 52}, "doping_at_that_power_factor_per_cm3": {"300 K": 3e+20, "600 K": 9e+20, "900 K": 1e+21}, "seebeck_coefficient_at_that_power_factor_microvolt_per_K": {"300 K": 54, "600 K": 64, "900 K": 95}, "with_a_coefficient_of_at_least_100_microvolt_per_K": {"highest_power_factor_over_relaxation_time_1e10_W_per_m_K2_s": {"300 K": 3.8, "600 K": 20, "900 K": 50}, "doping_at_that_power_factor_per_cm3": {"300 K": 5e+19, "600 K": 3e+20, "900 K": 8e+20}, "seebeck_coefficient_at_that_power_factor_microvolt_per_K": {"300 K": 100, "600 K": 100, "900 K": 101}}, "gap_of_these_bands_eV": 0.36}, "structure": {"cell": {"a": 4.075, "c": 5.787}, "sites": [["Ga", "2g", 0, 0.5, 0.2761], ["Sb", "1a", 0, 0, 0], ["P", "1c", 0.5, 0.5, 0.5]], "relaxed_in": "r²SCAN+rVV10", "starting_structure": "a calculated one from the Open Quantum Materials Database"}, "ground_state": {"method": "r²SCAN+rVV10", "program": "dft", "energy_above_hull_meV_per_atom": 77, "magnetic_order": "none"}, "notes_on_the_results": {"notes": ["The undoped crystal's own electrons and holes change the coefficient by 10 μV/K or more up to 10¹⁸ per cm³ at 600 K and up to 10¹⁹ at 900 K, and the second set's often at heavier doping and lower temperature too. Those values, of which some even have their sign reversed, hang on the gap, and on giving electrons and holes the same relaxation time. r²SCAN usually makes a gap too narrow. HSE06 gives these bands a gap of 0.68 eV.", "The bands have a gap of 0.36 eV, against a gap of 0.53 eV without spin–orbit coupling.", "Within 0.3 eV of their top, the valence bands have maxima at Γ (one valley) and at Γ (one valley, 0.19 eV lower).", "A null Seebeck coefficient at one doping is where the Fermi level would lie over 0.5 eV beyond the gap, which wasn't calculated.", "The highest power factor is sought among the dopings of 10¹⁷ to 10²¹ per cm³ that give the coefficient the carriers' own sign, and leave the Fermi level within 0.5 eV of the gap. At 600 and 900 K it is still rising at one of those limits. At 300, 600 and 900 K its coefficient is under 100 μV/K in size, so the carriers' own conduction of heat would leave a poor thermoelectric.", "The remaining notes are on the crystal's structure and ground state.", "In r²SCAN+rVV10, a gap as narrow as this crystal's is often half the real one, or less."]}, "run_times": {"this_property": ["r²SCAN single point, 2 runs (4 atoms): 6 s (96 k-points) and 8 s (392 k-points) on 4 vCPUs (AMD EPYC).", "r²SCAN single point with band energies, 2 runs (4 atoms, 256 k-points): 7 s (bands at 13 k-points) and 14 s (bands at 144 k-points) on 4 vCPUs (AMD EPYC).", "r²SCAN+SOC single point with band energies, 2 runs (4 atoms, 245 k-points): 13 s (bands at 35 k-points) and 16 s (bands at 50 k-points) on 4 vCPUs (AMD EPYC).", "r²SCAN+SOC single point with band energies, 2 runs (4 atoms, 245 k-points): 8 s (bands at 86 k-points) and 9 s (bands at 81 k-points) on 16 vCPUs (AMD EPYC).", "BoltzTraP2, band interpolation and Boltzmann transport (4 atoms, 12 bands, 228 irreducible k-points): 17 s on 4 vCPUs (Intel Xeon).", "BoltzTraP2, band interpolation and search for valleys (4 atoms, 12 bands, 228 irreducible k-points): 18 s on 4 vCPUs (Intel Xeon).", "Together these used 11 vCPU-minutes."]}}